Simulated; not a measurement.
{"formula": "BaCuO2", "space_group": "P3_121", "property": "electric field gradients and quadrupole couplings", "method": {"name": "r²SCAN+U (U = 3 eV on Cu)", "program": "dft", "known_error": "In our tests on 74 crystals, none a known magnet or with a U, 83 quadrupole couplings lay typically 10% from the measured ones, but small ones can be far off, and in four salts with nearly degenerate d orbitals Fe's Mössbauer splittings were mostly 1.6 to 3 times too large."}, "notes": ["The gradients are for atoms at rest. Vzz is the tensor's principal value of largest size. A coupling is the size of eQVzz/h, for the isotope's tabulated quadrupole moment Q (Stone, IAEA, INDC(NDS)-0833, 2021).", "The gradients are those of the magnetic state, whose order, uneven filling of the orbitals or slight distortion can give a site a gradient or an asymmetry that the structure's symmetry forbids. Where it makes a site's atoms differ, the largest is given. An NQR line leaves out the hyperfine field of that order, which would split it.", "The remaining notes are on the crystal's structure and ground state.", "A non-collinear magnetic order, of which none was calculated, may be lower.", "In our tests on ten oxides and oxychlorides of divalent Cu, the gap in r²SCAN with a U missed measured ones by 0.4 eV on average, and was from 1.0 too narrow to 0.4 too wide.", "r²SCAN+U can choose the wrong magnetic order, or give one to a crystal that really has none."], "caution": "Some of these results are doubtful; see the notes after them.", "values": {"sites": {"Ba": {"Vzz_1e21_V_per_m2": -7.93, "asymmetry": 0.91, "isotope": "137Ba", "quadrupole_coupling_size_MHz": 45.2, "highest_NQR_line_MHz": 25.5}, "Cu": {"Vzz_1e21_V_per_m2": 11.9, "asymmetry": 0.52, "Vzz_axis": "at 18° to its shortest bond (to O)", "isotope": "63Cu", "quadrupole_coupling_size_MHz": 63.5, "highest_NQR_line_MHz": 33.2}, "O": {"Vzz_1e21_V_per_m2": 7.35, "asymmetry": 0.63, "isotope": "17O", "quadrupole_coupling_size_MHz": 4.55, "highest_NQR_line_MHz": 1.28}}}, "structure": {"cell": {"a": 5.759, "c": 6.892}, "sites": [["Ba", "3a", 0.3488, 0, "1/3"], ["Cu", "3b", 0.3953, 0, "5/6"], ["O", "6c", 0.1397, 0.6904, 0.9604]], "relaxed_in": "r²SCAN+U (U = 3 eV on Cu)", "starting_structure": "a calculated one from the Alexandria database"}, "ground_state": {"method": "r²SCAN+U", "program": "dft", "energy_above_hull_meV_per_atom": 86, "magnetic_order": "ferromagnetic", "kind_of_order_is_decided_in_this_method": false}, "notes_on_the_results": {"notes": ["By Löwdin's projections, Cu's d orbitals hold 9.33 electrons, and dxy + dx²−y² − (dxz + dyz)/2 − dz² is +0.57, with z along the axis of Vzz. These counts move charge from anions to cations, so they compare only between sites with like neighbours, and to about 0.03 electron. A positive imbalance makes Vzz more positive, but uneven p orbitals, which aren't counted, often outweigh it.", "Where the asymmetry is near 1, Vzz's sign and axis say little.", "The remaining notes are on the crystal's structure and ground state.", "The crystal lies 86 meV per atom above another structure of this formula, one from the Materials Project in space group Cmcm.", "The magnetic order is undecided, since the lowest states are too close to rank with confidence.", "The gap depends on the order: in r²SCAN+U and on the same k-points, another state, with opposed spins and no net moment, has a gap that is 0.35 eV wider.", "The electrons with a U may settle in several states, and this is the lowest that a search found in this cell."]}, "run_times": {"this_property": ["r²SCAN+U single point with electric field gradients (12 atoms, 384 k-points, spin-polarised): 28 s on 16 vCPUs (AMD EPYC).", "r²SCAN+U single point (12 atoms, 384 k-points, spin-polarised): 32 s on 16 vCPUs (AMD EPYC).", "Together these used 16 vCPU-minutes."]}}